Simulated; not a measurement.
{"formula": "BaZn2Si2O7", "space_group": "Cmcm", "property": "point defect", "of": {"defect": "Ba on Zn's site"}, "method": {"name": "HSE06 supercell at one k-point, with the atoms held where r²SCAN left them after a search in PBEsol, and corrected for its size", "program": "VASP 6.6.1, with our DFT code for the band gap and the permittivities, and pydefect 0.10.1 for the correction", "known_error": "This sort of defect wasn't checked systematically, but donors' levels deeper than 0.1 eV were 0.3 eV from measured ones on average, and anion vacancies' 0.5 eV; it binds localised holes less deeply than our study in r²SCAN, by up to 2 eV in the widest gaps."}, "notes": ["Charges from +2 to −2 were calculated, in a supercell of 72 atoms whose images lie 10.1 Å apart. There, at one mean-value k-point, away from Γ, VASP relaxed 15 defect structures with PBEsol, and then, with r²SCAN, the best at each charge that the defect held. A relaxation stops, often at its first step in the second functional, once it is predicted to gain under 4 meV more in the first or 8 meV in the second, and that gain is counted. One that runs out of steps may have up to 50 meV left. The size correction (after Kumagai and Oba) uses a static permittivity of 8.1 to 10.4 by axis.", "An electron that might trap itself beside it wasn't sought.", "The remaining notes are on the crystal's structure and ground state.", "The gap in r²SCAN is typically 20 to 30% too narrow, by our tests."], "caution": "Some of these results are doubtful; see the notes after them.", "values": {"stable_charges": null, "transition_levels": null}, "structure": {"cell": {"a": 12.96, "b": 7.838, "c": 6.625}, "sites": [["Ba", "4c", 0, 0.2335, 0.25], ["Zn", "8e", 0.2747, 0, 0], ["Si", "8g", 0.1187, 0.7962, 0.25], ["O", "4c", 0, 0.881, 0.25], ["O", "8g", 0.1929, 0.9663, 0.25], ["O", "16h", 0.1317, 0.3104, 0.5445]], "relaxed_in": "r²SCAN", "starting_structure": "a calculated one from the Materials Project"}, "ground_state": {"method": "r²SCAN", "program": "our DFT code", "energy_above_hull_meV_per_atom": 0, "magnetic_order": "none"}, "notes_on_the_results": {"notes": ["VASP then ran HSE06 on two of the defect's structures and on the perfect cell, with the atoms held. Those are the states that were stable in r²SCAN or might become so, and the hybrid hasn't tested any other charge. The valence-band top is the perfect cell's highest level, moved by r²SCAN's step from its k-point to the true top, and the gap of 5.3 eV is HSE06's by our DFT code.", "Its levels in HSE06 aren't settled, since the study in r²SCAN, with self-interaction taken out, traps a hole on it, and the hybrid binds it less than that study does, and by under 0.6 eV if at all, on a structure from that study.", "Counting from the valence-band top, the study from r²SCAN's energies, in the same gap, has (+1/0) at 0.70 eV. That study's energy at a charge of +1 isn't plain r²SCAN's, whose self-interaction tends to spread a carrier. The trapped hole's energy is taken from its orbital, as calculated in the same structure without that carrier.", "These further numbers aren't settled. By HSE06's own states, at +1 and 0, (+1/0) lies 0.04 eV inside the valence band, and the charge is 0 throughout the gap.", "The remaining notes are on the crystal's structure and ground state.", "The crystal's relaxation began in space group Cmc2_1 with 24 atoms in the primitive cell, and ended within 0.03 Å of the higher symmetry of space group Cmcm."]}, "run_times": {"this_property": ["Our DFT code, r²SCAN single point (24 atoms, 36 k-points): 12 s on 4 vCPUs (AMD EPYC).", "Our DFT code, HSE06 single point with band energies (24 atoms, 3×3×3 k-mesh, bands at 1 k-point): 62 s on 16 vCPUs (AMD EPYC).", "Our DFT code, r²SCAN single point with band energies (24 atoms, 64 k-points, bands at 4 k-points): 19 s on 4 vCPUs (AMD EPYC).", "Our DFT code, r²SCAN DFPT Γ-point phonons, permittivity and Born charges with their ground state (24 atoms, 36 k-points, further k-points of its own for the field's response): 44 s on 16 vCPUs (AMD EPYC).", "pydefect, finite-size charge corrections, 21 runs: 2 to 6 s each on 4 vCPUs, summing to 64 s.", "Its runs, timed or not, include those on the perfect crystal, and the semilocal search for the defect's structures."]}}